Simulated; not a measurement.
{"formula": "LiSbF6", "space_group": "R-3", "property": "Mössbauer parameters", "of": {"nucleus": "121Sb"}, "method": {"name": "r²SCAN", "program": "dft", "known_error": "In our tests its isomer shifts missed 16 measured ones by 0.5 mm/s on average, and its quadrupole couplings missed 83 measured ones of various elements, three of them Sb's, by 10% in the median."}, "notes": ["The parameters are for atoms at rest. Velocities are for the γ ray of 37.13 keV. The coupling is eQVzz, for the ground level's tabulated quadrupole moment Q of −543 mb (Stone, IAEA, INDC(NDS)-0833, 2021).", "The isomer shift is against InSb, from the density at the nucleus by a straight line that is fitted to the measured shifts of 16 sites. In our tests that line put InSb itself at +0.47 mm/s, and not at zero. How well it ranks similar crystals hasn't been tested.", "Spin–orbit coupling is left out, which can move the gradients at and beside Sb. In our tests it moved some heavy elements' by next to nothing, and Bi's in Bi₂Se₃ by over half.", "The remaining notes are on the crystal's structure and ground state.", "The gap of a halide in r²SCAN is typically 25 to 35% too narrow, by our tests."], "caution": "The crystal's structure or ground state is in some doubt; see the notes after the results.", "structure": {"cell": {"a": 5.09, "c": 13.609}, "sites": [["Li", "3a", 0, 0, 0], ["Sb", "3b", 0, 0, 0.5], ["F", "18f", 0.0113, 0.3856, 0.2471]], "relaxed_in": "r²SCAN", "starting_structure": "a calculated one from the Materials Project"}, "values": {"sites": {"Sb": {"isomer_shift_mm_per_s": 10.26, "quadrupole_coupling_mm_per_s": 0.21, "Vzz_1e21_V_per_m2": -0.48, "asymmetry": 0, "Vzz_axis": "along c"}}}, "ground_state": {"method": "r²SCAN", "program": "dft", "energy_above_hull_meV_per_atom": 0, "magnetic_order": "none"}, "notes_on_the_results": {"notes": ["By Löwdin's projections, Sb's valence shell holds 0.86 s and 1.45 p electrons, of which the p orbital along the axis of Vzz holds 0.48 electrons, and the two across it 0.48 each on average. These counts move charge from anions to cations, so they compare only between sites with like neighbours, and to about 0.03 electron. In our tests an imbalance of under 0.2 electron followed the gradient poorly. In a few test crystals an s electron was worth about −19 mm/s of shift, and a p electron +1.", "The remaining notes are on the crystal's structure and ground state.", "Learned potentials relaxed some other structures of this formula and put them higher, and DFT didn't calculate them, so one may still be lower."]}, "run_times": {"this_property": ["r²SCAN single point with electric field gradients (8 atoms, 432 k-points): 5 s on 4 vCPUs (AMD EPYC).", "r²SCAN single point (8 atoms, 432 k-points): 7 s on 4 vCPUs (AMD EPYC).", "Together these used 48 vCPU-seconds."]}}